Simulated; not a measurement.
{"formula": "Hf6PtBi2", "space_group": "P-62m", "property": "Bader charges", "method": {"name": "r²SCAN, with Bader's analysis of the density", "program": "our DFT code", "known_error": "In our tests on over 100 crystals, our DFT code's and VASP's mean charges of an element differed by 0.01 e in the median, and by about 0.3 e at most, in perchlorates, where our DFT code's match a calculation with all the electrons."}, "notes": ["Sites are numbered by element in the order of the structure's list, and are given only where an element's atoms differ by 0.05 e or more.", "A Bader charge is not an oxidation state: in a salt it's usually smaller, and in an alloy it also counts how the atoms share the space.", "Our own script averages the atoms' charges, and gives any maximum of the density on a bond between two like atoms of a non-metal or metalloid to those atoms.", "Electrons between the atoms, as in an electride, count as an atom's unless the density has a maximum there.", "The values leave out spin–orbit coupling."], "values": {"mean_charges_e": {"Hf": 1.01, "Pt": -2.7, "Bi": -1.69}, "charges_of_unlike_sites_e": {"Hf1": 0.9, "Hf2": 1.13}, "mean_basin_volumes_Å3": {"Hf": 18.1, "Pt": 27.1, "Bi": 30.8}}, "structure": {"cell": {"a": 7.87, "c": 3.684}, "sites": [["Hf", "3f", 0.3962, 0, 0], ["Hf", "3g", 0.7528, 0, 0.5], ["Pt", "1a", 0, 0, 0], ["Bi", "2d", "1/3", "2/3", 0.5]], "relaxed_in": "r²SCAN", "starting_structure": "a calculated one from the Open Quantum Materials Database"}, "ground_state": {"method": "r²SCAN", "program": "our DFT code", "energy_above_hull_meV_per_atom": 0, "magnetic_order": "none"}, "run_times": {"this_property": ["Our DFT code, r²SCAN single point with Bader charges (9 atoms, 686 k-points): 61 s on 4 vCPUs (AMD EPYC)."]}}